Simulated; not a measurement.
{"series": "A free film of monoclinic (P2₁/c) Hf0.5Zr0.5O2 with (001) faces, 6 layers of cations thick, at its crystal's own lattice, with n × (O replaced by 2 F) on each face of the cell", "what_changes": "the number n", "about": "These values are gathered from the members' own records, and the series may have further members that aren't given here. A pair of members is compared in the methods that have both. The methods disagree on it if two put it in opposite orders, each by more than any stated margin, and it's otherwise too close to tell if one is within that margin. Signs are counted likewise. A percentage is null where the mean size is within the margin. Agreement between methods doesn't show that they're right.", "quantities": [{"quantity": "the mean surface energy of its two faces, against free HF and H2O at 0 K, in J/m²", "methods_and_checks": ["Single points, in VASP unless another code is named, on r²SCAN+rVV10 structures that the learned potential PET-MAD searched, at 0 K with static nuclei. One-shot HSE06 is HSE06's energy and levels on r²SCAN+rVV10's orbitals, without self-consistency. It hasn't been checked against measurements. A search with twice the effort, from another seed, found a lower form, by over 0.02 J/m², in 3 of 34 films with an ending or moved ions that keep their phase. The largest gain was 0.09 J/m², or 8% of their mean surface energy. The records give the forms so found, but a film with no such start may have missed as much."], "members": [{"member": "n = 1", "r²SCAN+rVV10": 0.125, "r²SCAN": -0.063, "PBEsol": 0.015, "LDA": 0.06, "one-shot HSE06": -0.06, "HSE06": -0.063}, {"member": "n = 2", "r²SCAN+rVV10": -0.957, "r²SCAN": -1.098, "PBEsol": -0.908, "LDA": -1.031, "one-shot HSE06": -0.97, "HSE06": -0.974}], "agreement": {"margin": 0.02, "all methods": {"on_each_member's_sign": {"agree": 1, "disagree": 1}, "on_each_pair's_order": {"agree": 1, "disagree": 0}}, "r²SCAN against r²SCAN+rVV10": {"on_each_member's_sign": {"agree": 1, "disagree": 1}, "on_each_pair's_order": {"agree": 1, "disagree": 0}, "mean_difference": -0.165, "mean_absolute_difference_as_percent_of_the_mean_size": 30.4, "mean_absolute_difference_in_changes_between_members_as_percent_of_their_mean_size": 4.3}, "PBEsol against r²SCAN+rVV10": {"on_each_member's_sign": {"agree": 1, "disagree": 0, "too_close_to_tell": 1}, "on_each_pair's_order": {"agree": 1, "disagree": 0}, "mean_difference": -0.0305, "mean_absolute_difference_as_percent_of_the_mean_size": 14.7, "mean_absolute_difference_in_changes_between_members_as_percent_of_their_mean_size": 14.7}, "LDA against r²SCAN+rVV10": {"on_each_member's_sign": {"agree": 2, "disagree": 0}, "on_each_pair's_order": {"agree": 1, "disagree": 0}, "mean_difference": -0.0695, "mean_absolute_difference_as_percent_of_the_mean_size": 12.8, "mean_absolute_difference_in_changes_between_members_as_percent_of_their_mean_size": 0.8}, "one-shot HSE06 against r²SCAN+rVV10": {"on_each_member's_sign": {"agree": 1, "disagree": 1}, "on_each_pair's_order": {"agree": 1, "disagree": 0}, "mean_difference": -0.099, "mean_absolute_difference_as_percent_of_the_mean_size": 18.3, "mean_absolute_difference_in_changes_between_members_as_percent_of_their_mean_size": 15.9}, "HSE06 against r²SCAN+rVV10": {"on_each_member's_sign": {"agree": 1, "disagree": 1}, "on_each_pair's_order": {"agree": 1, "disagree": 0}, "mean_difference": -0.103, "mean_absolute_difference_as_percent_of_the_mean_size": 18.9, "mean_absolute_difference_in_changes_between_members_as_percent_of_their_mean_size": 15.8}}}, {"quantity": "the film's energy over the compound's usual crystal, against free HF and H2O at 0 K, in meV per cation", "methods_and_checks": ["Single points, in VASP unless another code is named, on r²SCAN+rVV10 structures that the learned potential PET-MAD searched, at 0 K with static nuclei. One-shot HSE06 is HSE06's energy and levels on r²SCAN+rVV10's orbitals, without self-consistency. It hasn't been checked against measurements. A search with twice the effort, from another seed, found a lower form, by over 0.02 J/m², in 3 of 34 films with an ending or moved ions that keep their phase. The largest gain was 0.09 J/m², or 8% of their mean surface energy. The records give the forms so found, but a film with no such start may have missed as much."], "members": [{"member": "n = 1", "r²SCAN+rVV10": 34.9, "r²SCAN": -17.1, "PBEsol": 4.4, "LDA": 16.8, "one-shot HSE06": -16.6, "HSE06": -17.2}, {"member": "n = 2", "r²SCAN+rVV10": -264.4, "r²SCAN": -303.5, "PBEsol": -251.1, "LDA": -285.1, "one-shot HSE06": -268.3, "HSE06": -269.6}], "agreement": {"margin": 3.0, "all methods": {"on_each_member's_sign": {"agree": 1, "disagree": 1}, "on_each_pair's_order": {"agree": 1, "disagree": 0}}, "r²SCAN against r²SCAN+rVV10": {"on_each_member's_sign": {"agree": 1, "disagree": 1}, "on_each_pair's_order": {"agree": 1, "disagree": 0}, "mean_difference": -45.6, "mean_absolute_difference_as_percent_of_the_mean_size": 30.4, "mean_absolute_difference_in_changes_between_members_as_percent_of_their_mean_size": 4.3}, "PBEsol against r²SCAN+rVV10": {"on_each_member's_sign": {"agree": 2, "disagree": 0}, "on_each_pair's_order": {"agree": 1, "disagree": 0}, "mean_difference": -8.6, "mean_absolute_difference_as_percent_of_the_mean_size": 14.6, "mean_absolute_difference_in_changes_between_members_as_percent_of_their_mean_size": 14.6}, "LDA against r²SCAN+rVV10": {"on_each_member's_sign": {"agree": 2, "disagree": 0}, "on_each_pair's_order": {"agree": 1, "disagree": 0}, "mean_difference": -19.4, "mean_absolute_difference_as_percent_of_the_mean_size": 13.0, "mean_absolute_difference_in_changes_between_members_as_percent_of_their_mean_size": 0.9}, "one-shot HSE06 against r²SCAN+rVV10": {"on_each_member's_sign": {"agree": 1, "disagree": 1}, "on_each_pair's_order": {"agree": 1, "disagree": 0}, "mean_difference": -27.7, "mean_absolute_difference_as_percent_of_the_mean_size": 18.5, "mean_absolute_difference_in_changes_between_members_as_percent_of_their_mean_size": 15.9}, "HSE06 against r²SCAN+rVV10": {"on_each_member's_sign": {"agree": 1, "disagree": 1}, "on_each_pair's_order": {"agree": 1, "disagree": 0}, "mean_difference": -28.7, "mean_absolute_difference_as_percent_of_the_mean_size": 19.1, "mean_absolute_difference_in_changes_between_members_as_percent_of_their_mean_size": 15.7}}}, {"quantity": "the film's gap, in eV", "methods_and_checks": ["Single points, in VASP unless another code is named, on r²SCAN+rVV10 structures that the learned potential PET-MAD searched, at 0 K with static nuclei. One-shot HSE06 is HSE06's energy and levels on r²SCAN+rVV10's orbitals, without self-consistency. The crystals' ionisation energies in HSE06, one-shot or self-consistent, against 9 from photoemission on oxides and GaN: 7% off on average (our mark is 10%), and 3 are too large in size; the changes between them are 71% off (mark 50%), and 24 of 27 go the right way. This missed our marks. A search with twice the effort, from another seed, found a lower form, by over 0.02 J/m², in 3 of 34 films with an ending or moved ions that keep their phase. The largest gain was 0.09 J/m², or 8% of their mean surface energy. The records give the forms so found, but a film with no such start may have missed as much. One-shot gaps are wider than self-consistent ones by 10% in TiO2, 32% in CeO2, and within 5% of them in our other compounds that had both."], "members": [{"member": "n = 1", "r²SCAN+rVV10": 4.21, "one-shot HSE06": 5.43, "HSE06": 5.31}, {"member": "n = 2", "r²SCAN+rVV10": 4.42, "one-shot HSE06": 5.63, "HSE06": 5.53}], "agreement": {"margin": 0.05, "all methods": {"on_each_member's_sign": {"agree": 2, "disagree": 0}, "on_each_pair's_order": {"agree": 1, "disagree": 0}}, "one-shot HSE06 against r²SCAN+rVV10": {"on_each_member's_sign": {"agree": 2, "disagree": 0}, "on_each_pair's_order": {"agree": 1, "disagree": 0}, "mean_difference": 1.21, "mean_absolute_difference_as_percent_of_the_mean_size": 28.2, "mean_absolute_difference_in_changes_between_members_as_percent_of_their_mean_size": 4.8}, "HSE06 against r²SCAN+rVV10": {"on_each_member's_sign": {"agree": 2, "disagree": 0}, "on_each_pair's_order": {"agree": 1, "disagree": 0}, "mean_difference": 1.1, "mean_absolute_difference_as_percent_of_the_mean_size": 25.6, "mean_absolute_difference_in_changes_between_members_as_percent_of_their_mean_size": 4.8}}}, {"quantity": "the crystal's ionisation energy through the film's faces, as their mean, in eV", "methods_and_checks": ["Single points, in VASP unless another code is named, on r²SCAN+rVV10 structures that the learned potential PET-MAD searched, at 0 K with static nuclei. One-shot HSE06 is HSE06's energy and levels on r²SCAN+rVV10's orbitals, without self-consistency. The crystals' ionisation energies in HSE06, one-shot or self-consistent, against 9 from photoemission on oxides and GaN: 7% off on average (our mark is 10%), and 3 are too large in size; the changes between them are 71% off (mark 50%), and 24 of 27 go the right way. This missed our marks. A search with twice the effort, from another seed, found a lower form, by over 0.02 J/m², in 3 of 34 films with an ending or moved ions that keep their phase. The largest gain was 0.09 J/m², or 8% of their mean surface energy. The records give the forms so found, but a film with no such start may have missed as much. One-shot gaps are wider than self-consistent ones by 10% in TiO2, 32% in CeO2, and within 5% of them in our other compounds that had both."], "members": [{"member": "n = 1", "r²SCAN+rVV10": 7.68, "one-shot HSE06": 8.42, "HSE06": 8.43}, {"member": "n = 2", "r²SCAN+rVV10": 9.42, "one-shot HSE06": 10.16, "HSE06": 10.27}], "agreement": {"margin": 0.05, "all methods": {"on_each_member's_sign": {"agree": 2, "disagree": 0}, "on_each_pair's_order": {"agree": 1, "disagree": 0}}, "one-shot HSE06 against r²SCAN+rVV10": {"on_each_member's_sign": {"agree": 2, "disagree": 0}, "on_each_pair's_order": {"agree": 1, "disagree": 0}, "mean_difference": 0.74, "mean_absolute_difference_as_percent_of_the_mean_size": 8.7, "mean_absolute_difference_in_changes_between_members_as_percent_of_their_mean_size": 0.0}, "HSE06 against r²SCAN+rVV10": {"on_each_member's_sign": {"agree": 2, "disagree": 0}, "on_each_pair's_order": {"agree": 1, "disagree": 0}, "mean_difference": 0.8, "mean_absolute_difference_as_percent_of_the_mean_size": 9.4, "mean_absolute_difference_in_changes_between_members_as_percent_of_their_mean_size": 5.7}}}, {"quantity": "the energy of the change from the bare film, against free HF and H2O at 0 K, in eV for each (O replaced by 2 F)", "methods_and_checks": ["Single points, in VASP unless another code is named, on r²SCAN+rVV10 structures that the learned potential PET-MAD searched, at 0 K with static nuclei. One-shot HSE06 is HSE06's energy and levels on r²SCAN+rVV10's orbitals, without self-consistency. It hasn't been checked against measurements. A search with twice the effort, from another seed, found a lower form, by over 0.02 J/m², in 3 of 34 films with an ending or moved ions that keep their phase. The largest gain was 0.09 J/m², or 8% of their mean surface energy. The records give the forms so found, but a film with no such start may have missed as much."], "members": [{"member": "n = 1", "r²SCAN+rVV10": -2.988, "r²SCAN": -2.877, "PBEsol": -2.663, "LDA": -3.065, "one-shot HSE06": -2.662, "HSE06": -2.662}, {"member": "n = 2", "r²SCAN+rVV10": -2.392, "r²SCAN": -2.298, "PBEsol": -2.098, "LDA": -2.438, "one-shot HSE06": -2.086, "HSE06": -2.088}], "agreement": {"margin": 0.03, "all methods": {"on_each_member's_sign": {"agree": 2, "disagree": 0}, "on_each_pair's_order": {"agree": 1, "disagree": 0}}, "r²SCAN against r²SCAN+rVV10": {"on_each_member's_sign": {"agree": 2, "disagree": 0}, "on_each_pair's_order": {"agree": 1, "disagree": 0}, "mean_difference": 0.103, "mean_absolute_difference_as_percent_of_the_mean_size": 3.8, "mean_absolute_difference_in_changes_between_members_as_percent_of_their_mean_size": 2.9}, "PBEsol against r²SCAN+rVV10": {"on_each_member's_sign": {"agree": 2, "disagree": 0}, "on_each_pair's_order": {"agree": 1, "disagree": 0}, "mean_difference": 0.31, "mean_absolute_difference_as_percent_of_the_mean_size": 11.5, "mean_absolute_difference_in_changes_between_members_as_percent_of_their_mean_size": 5.2}, "LDA against r²SCAN+rVV10": {"on_each_member's_sign": {"agree": 2, "disagree": 0}, "on_each_pair's_order": {"agree": 1, "disagree": 0}, "mean_difference": -0.0615, "mean_absolute_difference_as_percent_of_the_mean_size": 2.3, "mean_absolute_difference_in_changes_between_members_as_percent_of_their_mean_size": 5.2}, "one-shot HSE06 against r²SCAN+rVV10": {"on_each_member's_sign": {"agree": 2, "disagree": 0}, "on_each_pair's_order": {"agree": 1, "disagree": 0}, "mean_difference": 0.316, "mean_absolute_difference_as_percent_of_the_mean_size": 11.7, "mean_absolute_difference_in_changes_between_members_as_percent_of_their_mean_size": 3.4}, "HSE06 against r²SCAN+rVV10": {"on_each_member's_sign": {"agree": 2, "disagree": 0}, "on_each_pair's_order": {"agree": 1, "disagree": 0}, "mean_difference": 0.315, "mean_absolute_difference_as_percent_of_the_mean_size": 11.7, "mean_absolute_difference_in_changes_between_members_as_percent_of_their_mean_size": 3.7}}}, {"quantity": "the mean surface stress, in N/m", "methods_and_checks": ["Single points, in VASP unless another code is named, on r²SCAN+rVV10 structures that the learned potential PET-MAD searched, at 0 K with static nuclei. One-shot HSE06 is HSE06's energy and levels on r²SCAN+rVV10's orbitals, without self-consistency. It hasn't been checked against measurements. A search with twice the effort, from another seed, found a lower form, by over 0.02 J/m², in 3 of 34 films with an ending or moved ions that keep their phase. The largest gain was 0.09 J/m², or 8% of their mean surface energy. The records give the forms so found, but a film with no such start may have missed as much."], "members": [{"member": "n = 1", "r²SCAN+rVV10": 0.85}, {"member": "n = 2", "r²SCAN+rVV10": -0.6}]}]}